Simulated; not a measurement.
{"title": "The resistivity that dilute Cl adds to Al3Hf", "method": "Plane-wave PAW DFT in our DFT code, at 570 eV with a Fermi–Dirac smearing of 0.1 eV. In a small cell of 64 sites, r²SCAN relaxed each defect from one or more shaken starts with no symmetry, and the lowest end was searched for lower electronic and magnetic states in each functional but LAK, which is run without spin, and only where r²SCAN finds no moment. A moment that gains under 0.01 eV is dropped. That form, and up to two within 0.2 eV of it, were then relaxed with their symmetry held in a large cell of 256 sites at the crystal's own lattice, which chose between them. The resistivity is that of a lone defect in the infinite metal, to all orders in the large cell's self-consistent potential (on 3×3×3 k-points), and is averaged over its equivalent sites and orientations. One at.% is one defect for each 100 of the crystal's atoms. Between the sites, a separate search in that small cell began from the host's own relaxed interstitials, with the guest in the place of a neighbouring host atom. Up to five of its lowest new ends were further starts, and were ranked in the large cell too. One is taken if it's lower by about 0.02 eV or more. PBEsol, RPBE and LAK take the same structure, scaled to their own volume of the crystal. It's the cold, dilute limit, with no phonons, clusters or Kondo effect, and with no spin–orbit coupling unless that is named.", "our tests": "In our r²SCAN tests on about ten symmetric defects in six good metals, a denser mesh or a smearing of 0.04 eV changed the resistivity by at most 2%, and a cell of half the size by at most 4% (or 5% for one very weak scatterer). On 28 impurities' places, about twice as many fresh starts of the same kinds found nothing lower by more than about 0.01 eV, but other kinds of start often did. The functionals' spread is no bound on the error. Every guest between the sites also had a separate search, which began with it in a host atom's place. That found a lower form for about one in twelve, all in compounds, and their records give that form or tell of it. About half of all the guests between the sites also had a wider search in VASP, which led to a form lower than ours for about 4% of them, so some of the rest probably have one too. Where H, B, C, N, O, F, P, S, Cl or Ar stands for a host atom, it was also searched from farther off that site. That found a lower form or pair at about one site in five, as their records say. Other guests had that search only in a few roomy hosts. About 600 of the searched sites also had a wider search in VASP, which led to a still lower form or pair at about 4% of them, so some of the rest probably have one too.", "lab check": "This method passed its lab check on elemental metals. The main method differed from the measured residual resistivities of 67 solutes and vacancies, in 12 elemental metals, by 30% on average, where our limit for passing is 35%. The 6 vacancies were off by a factor of 1.6 on average (5 too high), and the 12 solutes in cobalt by a factor of 1.6 on average (11 too low). The worst was a magnetic solute, too low by a factor of 4.9 in r²SCAN, but within a quarter in three other functionals. The main method differed from 6 less certain values, among them Ru's only two, by a factor of 2.3 on average. We found no measurement for Rh, Ir or a compound.", "host": {"formula": "Al3Hf", "structure": "D022", "space group": "I4/mmm (139)", "a, b and c in r²SCAN, Å": [3.923, 3.923, 8.852]}, "defects": [{"defect": "Cl as an extra atom that has pushed Al off its site", "the added resistivity in the dilute limit, in µΩ·cm per at.%, as a mean over directions": {"r²SCAN": 30.7, "PBEsol": 31.4, "RPBE": 31.1, "LAK": 29.9}, "the methods' range, as % of their mean": 5, "that resistivity along each axis, in r²SCAN": {"a": 25.2, "c": 41.7}, "that resistivity from the small cell, in r²SCAN": {"relaxed": 30.8, "relaxed, with spin–orbit coupling": 31.3}, "the relaxed defect, in r²SCAN": {"nearest atoms' distances from it, Å (and those of their sites in the perfect crystal)": ["2 Hf at 2.63 (2.78)", "2 Hf at 2.64 (2.77)", "1 Al at 3.03 (0.01)", "1 Al at 3.03 (2.95)", "2 Al at 3.10 (2.97)", "4 Al at 3.11 (2.96)"], "largest move of a host atom, Å": 3.04, "its distance from the nearest site, which is Al's, Å": 0.01, "host atoms that moved over 1 Å": ["Al by 1.20 Å, to 1.20 Å from the nearest site, which is its own", "Al by 2.18 Å, to 1.20 Å from the nearest site, which is Al's", "Al by 3.04 Å, to 0.31 Å from the nearest site, which is Al's"], "swelling of the crystal at a fixed number of sites, Å³, from the stress": 18.8}, "search": {"starts": 6, "of which ended in this form": 1, "next lowest ends, in r²SCAN": [{"eV higher, in the large cell": 0.14, "nearest atoms": {"Hf": 4, "Al": 8}, "shortest distance, Å": 2.62}, {"eV higher, in the large cell": 0.66, "nearest atoms": {"Al": 4, "Hf": 3}, "shortest distance, Å": 2.54}, {"eV higher, in the large cell": 0.71, "nearest atoms": {"Hf": 2, "Al": 5}, "shortest distance, Å": 2.45}]}, "doubts": ["Some of these results are doubtful; see the notes after them."], "notes_on_the_results": {"doubts": ["A host atom has moved 3.04 Å from its site, so the method is less reliable for it.", "Its r²SCAN energy of formation is about 0.4 eV lower than in the small cell, and so may not have converged.", "In r²SCAN the pair of the guest and the pushed atom is hardly bound, if at all, as its energy is +0.03 eV against two separate defects, Cl on the Al site 2b and an extra Al atom."]}}, {"defect": "Cl bound to a vacancy on the Hf site", "the added resistivity in the dilute limit, in µΩ·cm per at.%, as a mean over directions": {"r²SCAN": 43.3, "PBEsol": 42.8, "RPBE": 43.4, "LAK": 43.4}, "the methods' range, as % of their mean": 1, "that resistivity along each axis, in r²SCAN": {"a": 40.2, "c": 49.4}, "that resistivity from the small cell, in r²SCAN": {"relaxed": 42.4, "with the host's atoms left on their sites": 41.9, "relaxed, with spin–orbit coupling": 43.1}, "the relaxed defect, in r²SCAN": {"nearest atoms' distances from it, Å (and those of their sites in the perfect crystal)": ["4 Al at 2.48 (2.27)", "4 Al at 2.96 (2.98)"], "largest move of a host atom, Å": 0.22, "distance from the site's middle, Å": 1.08, "swelling of the crystal at a fixed number of sites, Å³, from the stress": 7.7, "Bader charge, e": -1.25, "host atoms' median Bader charges, e": {"Hf": 0.73}}, "search": {"starts": 2, "of which ended in this form": 2}}, {"defect": "Cl on the Al site 2b", "the added resistivity in the dilute limit, in µΩ·cm per at.%, as a mean over directions": {"r²SCAN": 19.8, "PBEsol": 20.0, "RPBE": 20.2, "LAK": 19.4}, "the methods' range, as % of their mean": 4, "that resistivity along each axis, in r²SCAN": {"a": 14.5, "c": 30.3}, "that resistivity from the small cell, in r²SCAN": {"relaxed": 19.3, "with the host's atoms left on their sites": 18.5, "relaxed, with spin–orbit coupling": 20.0}, "the relaxed defect, in r²SCAN": {"nearest atoms' distances from it, Å (and those of their sites in the perfect crystal)": ["4 Hf at 2.62 (2.77)", "8 Al at 3.09 (2.96)"], "largest move of a host atom, Å": 0.16, "swelling of the crystal at a fixed number of sites, Å³, from the stress": 1.5, "Bader charge, e": -0.98, "host atoms' median Bader charges, e": {"Hf": 0.73}}, "search": {"starts": 2, "of which ended in this form": 2}}, {"defect": "Cl on the Al site 4d", "the added resistivity in the dilute limit, in µΩ·cm per at.%, as a mean over directions": {"r²SCAN": 17.1, "PBEsol": 16.3, "RPBE": 17.5, "LAK": 18.0}, "the methods' range, as % of their mean": 10, "that resistivity along each axis, in r²SCAN": {"a": 15.6, "c": 19.9}, "that resistivity from the small cell, in r²SCAN": {"relaxed": 17.6, "with the host's atoms left on their sites": 20.6, "relaxed, with spin–orbit coupling": 18.2}, "the relaxed defect, in r²SCAN": {"nearest atoms' distances from it, Å (and those of their sites in the perfect crystal)": ["4 Hf at 2.87 (2.96)", "4 Al at 2.96 (2.77)", "4 Al at 3.24 (2.96)"], "largest move of a host atom, Å": 0.32, "swelling of the crystal at a fixed number of sites, Å³, from the stress": 3.2}, "search": {"starts": 2, "of which ended in this form": 2}}], "where it sits": {"about": "Each place's energy over the lowest one's, in eV, with any host atom that it replaces returned to the crystal. Vibrations are left out, and this doesn't say how much dissolves. The energies depend on the host's chemical potentials, and are given at the two outer bounds, where one of its own point defects costs nothing. A compound that forms a second phase first can stop an eV or more short of either. A functional is left out if those defects lack it, or if in it they would form by themselves. A place that is lowest at both bounds is lowest at any composition, and otherwise these don't settle it.", "at the bound that is rich in Al": {"as an extra atom that has pushed Al off its site": {"r²SCAN": 0.91, "PBEsol": 1.12, "RPBE": 1.19}, "bound to a vacancy on the Hf site": {"r²SCAN": 0.0, "PBEsol": 0.0, "RPBE": 0.0}, "on the Al site 2b": {"r²SCAN": 0.47, "PBEsol": 0.46, "RPBE": 0.65}, "on the Al site 4d": {"r²SCAN": 0.96, "PBEsol": 1.06, "RPBE": 1.14}}, "at the bound that is rich in Hf": {"as an extra atom that has pushed Al off its site": {"r²SCAN": 1.25, "PBEsol": 1.4, "RPBE": 1.25}, "bound to a vacancy on the Hf site": {"r²SCAN": 2.76, "PBEsol": 2.49, "RPBE": 2.23}, "on the Al site 2b": {"r²SCAN": 0.0, "PBEsol": 0.0, "RPBE": 0.0}, "on the Al site 4d": {"r²SCAN": 0.49, "PBEsol": 0.59, "RPBE": 0.49}}, "halfway between those": {"as an extra atom that has pushed Al off its site": {"r²SCAN": 0.84, "PBEsol": 1.03, "RPBE": 0.89}, "bound to a vacancy on the Hf site": {"r²SCAN": 1.14, "PBEsol": 1.02, "RPBE": 0.79}, "on the Al site 2b": {"r²SCAN": 0.0, "PBEsol": 0.0, "RPBE": 0.0}, "on the Al site 4d": {"r²SCAN": 0.49, "PBEsol": 0.59, "RPBE": 0.49}}}, "series": ["The resistivity of Cl between the sites in conductors for wiring", "The resistivity of foreign atoms between the sites of Al3Hf", "The resistivity of Cl in place of an atom in conductors for wiring", "The resistivity of foreign atoms on the Hf site of Al3Hf", "The resistivity of foreign atoms on the Al site 2b of Al3Hf", "The resistivity of foreign atoms on the Al site 4d of Al3Hf"], "structures, in r²SCAN": {"crystal": {"primitive vectors, Å": [[0.0, -3.923, 0.0], [-3.923, 0.0, 0.0], [1.9615, -1.9615, -4.4261]], "atoms, Å": ["Hf 0 0 0", "Al -1.9615 -1.9615 0", "Al 0 -1.9615 -2.213", "Al -1.9615 -3.923 -2.213"], "supercell, in primitive vectors": [[2, -2, -4], [-3, -1, -2], [1, 3, -2]]}, "Cl as an extra atom that has pushed Al off its site": {"place in the crystal, Å": [-0.012, 0.0, 4.426], "nearest atoms, from there": ["Cl 0 0 0", "Hf 1.869 -1.856 0", "Hf 1.869 1.856 0", "Hf -1.926 -1.809 0", "Hf -1.926 1.809 0", "Al -1.767 0 2.461", "Al -1.767 0 -2.461", "Al 2.023 0 2.348", "Al 2.023 0 -2.348", "Al 0.036 2.036 2.354", "Al 0.036 2.036 -2.354", "Al 0.036 -2.036 2.354", "Al 0.036 -2.036 -2.354", "Al -0.01 -3.887 0", "Al -0.01 3.887 0", "Al 3.917 0 0", "Al -3.878 0 1.201", "Al -3.878 0 -1.201", "Hf 0.043 0 -4.481", "Hf 0.043 0 4.481"]}, "Cl bound to a vacancy on the Hf site": {"place in the crystal, Å": [0.0, 0.0, 0.0], "nearest atoms, from there": ["Cl 0 0 1.076", "Al -1.919 -1.919 -0.103", "Al 1.919 1.919 -0.103", "Al -1.919 1.919 -0.103", "Al 1.919 -1.919 -0.103", "Al 0 -2.013 -2.199", "Al 2.013 0 -2.199", "Al 0 2.013 -2.199", "Al -2.013 0 -2.199", "Al -2.163 0 2.296", "Al 0 2.163 2.296", "Al 2.163 0 2.296", "Al 0 -2.163 2.296", "Hf 0 -3.955 -0.005", "Hf 0 3.955 -0.005", "Hf 3.955 0 -0.005", "Hf -3.955 0 -0.005", "Al 0 0 -4.329", "Al 0 0 4.451"]}, "Cl on the Al site 2b": {"place in the crystal, Å": [-1.962, -1.962, 0.0], "nearest atoms, from there": ["Cl 0 0 0", "Hf 1.85 -1.85 0", "Hf -1.85 -1.85 0", "Hf 1.85 1.85 0", "Hf -1.85 1.85 0", "Al 0 -2.007 2.351", "Al 0 2.007 2.351", "Al -2.007 0 2.351", "Al 2.007 0 -2.351", "Al 0 -2.007 -2.351", "Al 0 2.007 -2.351", "Al 2.007 0 2.351", "Al -2.007 0 -2.351", "Al 0 -3.908 0", "Al 0 3.908 0", "Al 3.908 0 0", "Al -3.908 0 0", "Hf 0 0 4.447", "Hf 0 0 -4.447"]}, "Cl on the Al site 4d": {"place in the crystal, Å": [0.0, -1.962, -2.213], "nearest atoms, from there": ["Cl 0 0 0", "Hf 0 -1.901 2.155", "Hf -1.901 0 -2.155", "Hf 1.901 0 -2.155", "Hf 0 1.901 2.155", "Al -2.097 -2.097 0", "Al 2.097 2.097 0", "Al -2.097 2.097 0", "Al 2.097 -2.097 0", "Al 0 -2.032 -2.521", "Al -2.032 0 2.521", "Al 2.032 0 2.521", "Al 0 2.032 -2.521", "Al 0 -3.903 -0.003", "Al 0 3.903 -0.003", "Al 3.903 0 0.003", "Al -3.903 0 0.003", "Al 0 0 4.452", "Al 0 0 -4.452"]}}, "run_times": ["r²SCAN relaxation of the perfect crystal in our DFT code (4 atoms): 13 s on 8 vCPUs (AMD EPYC).", "r²SCAN relaxations from several starts, without symmetry, in our DFT code, 6 runs (64 to 65 atoms): 406 to 1,704 s each on 16 vCPUs (AMD EPYC 9R45, Intel Xeon, Intel Xeon 6975P-C).", "r²SCAN relaxation in our DFT code, in which at least one calculation stopped for want of memory, 4 runs: 958 to 1,858 s each on 16 vCPUs (AMD EPYC, AMD EPYC 9755, Intel Xeon).", "r²SCAN relaxation in our DFT code, 4 runs (257 atoms): 34 to 39 s each on one H100.", "r²SCAN search for lower electronic states in our DFT code, 4 runs (64 to 65 atoms): 233 to 543 s each on 16 vCPUs (AMD EPYC, AMD EPYC 9755, Intel Xeon 6975P-C).", "PBEsol stresses of the perfect crystal, for its volume, in our DFT code (4 atoms): 16 s on 8 vCPUs (AMD EPYC).", "PBEsol search for lower electronic states in our DFT code, 4 runs (64 to 65 atoms): 85 to 429 s each on 16 vCPUs (AMD EPYC, Intel Xeon, Intel Xeon 6975P-C).", "RPBE stresses of the perfect crystal, for its volume, in our DFT code (4 atoms): 17 s on 8 vCPUs (AMD EPYC).", "RPBE search for lower electronic states in our DFT code, 4 runs (64 to 65 atoms): 111 to 480 s each on 16 vCPUs (AMD EPYC, AMD EPYC 9R45, Intel Xeon).", "r²SCAN residual resistivity in our DFT code, in which at least one calculation stopped for want of memory, 2 runs: 530 to 795 s each on 16 vCPUs (AMD EPYC, Intel Xeon).", "r²SCAN residual resistivity in our DFT code, 2 runs (256 to 257 atoms): 34 s each on one H100.", "PBEsol residual resistivity in our DFT code, in which at least one calculation stopped for want of memory, 2 runs: 308 to 1,209 s each on 16 vCPUs (Intel Xeon).", "PBEsol residual resistivity in our DFT code, 2 runs (256 to 257 atoms): 28 to 29 s each on one H100.", "RPBE residual resistivity in our DFT code, in which at least one calculation stopped for want of memory, 3 runs: 321 to 710 s each on 16 vCPUs (AMD EPYC, Intel Xeon).", "RPBE residual resistivity in our DFT code, 3 runs (256 to 257 atoms): 25 to 32 s each on one H100.", "LAK stresses of the perfect crystal, for its volume, in our DFT code (4 atoms): 22 s on 8 vCPUs (AMD EPYC).", "LAK residual resistivity in our DFT code, in which at least one calculation stopped for want of memory, 3 runs: 176 to 540 s each on 16 vCPUs (AMD EPYC, AMD EPYC 9755, Intel Xeon).", "LAK residual resistivity in our DFT code, 3 runs (256 to 257 atoms): 30 to 49 s each on one H100.", "r²SCAN residual resistivity in our DFT code, 9 runs (64 to 256 atoms): 62 to 891 s each on 16 vCPUs (AMD EPYC, AMD EPYC 9R45, Intel Xeon, Intel Xeon 6975P-C).", "r²SCAN+SOC residual resistivity in our DFT code, 4 runs (64 to 65 atoms): 365 to 611 s each on 16 vCPUs (AMD EPYC, AMD EPYC 9755, Intel Xeon).", "r²SCAN single point on the perfect supercell in our DFT code, 2 runs (64 to 256 atoms): 9 to 47 s each on 16 vCPUs (AMD EPYC).", "PBEsol single point on the perfect supercell in our DFT code (256 atoms): 60 s on 16 vCPUs (Intel Xeon).", "RPBE single point on the perfect supercell in our DFT code (256 atoms): 79 s on 16 vCPUs (Intel Xeon 6975P-C).", "r²SCAN stresses of the perfect crystal, for its volume, in our DFT code (4 atoms): 22 s on 8 vCPUs (Intel Xeon).", "r²SCAN relaxation in our DFT code, 3 runs (256 atoms): 147 to 1,193 s each on 16 vCPUs (AMD EPYC, Intel Xeon, Intel Xeon 6975P-C).", "PBEsol residual resistivity in our DFT code, 2 runs (256 atoms): 272 to 512 s each on 16 vCPUs (AMD EPYC, Intel Xeon).", "RPBE residual resistivity in our DFT code (256 atoms): 372 s on 16 vCPUs (AMD EPYC 9R45).", "LAK residual resistivity in our DFT code (256 atoms): 699 s on 16 vCPUs (Intel Xeon)."]}